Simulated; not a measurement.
{"formula": "Nb12MoSn3", "space_group": "Pmmm", "property": "optical response and colour of a metal", "method": {"name": "r²SCAN", "program": "dft", "known_error": "In our tests on 21 metals, its reflectance near 633 nm missed the measured one by 4 percentage points in the median, but by 19 to 28 in copper, TiN and AuAl₂, and in an earlier test by 38 in VN."}, "notes": ["The spectrum is that of independent particles, without local fields or spin–orbit coupling. The free electrons' damping isn't calculated, but taken as 0.1 eV. The transitions between bands are smeared by 0.1 eV, and their lifetimes, which would smooth peaks and dips, are left out.", "A reflectance is a flat surface's at normal incidence, and the colour is that of its mirror reflection in daylight. They and ε are means over polarisations. The film is free-standing and has that mean ε, and the sunlight is AM1.5G. The sphere is far smaller than the wavelength, and a value for a range is a mean over photon energy.", "The lowest plasmon is taken as the first energy at which ε₁ rises through zero with an ε₂ under 2, or under 5 if that zero is sharp. The strongest peak of energy loss can lie far higher. Over 8 eV ε₁ often grazes zero, so the plasmon can be many eV wide, and another zero could have counted. Its energy hasn't been tested against measurement."], "values": {"unscreened_plasma_energy_of_free_electrons_eV": 2.69, "least_unscreened_plasma_energy_over_polarisations_eV": 2.48, "polarisation_of_plasmon_and_onset": "along a", "lowest_plasmon_eV": 19.84, "interband_onset_eV": null, "reflectance_percent": {"450 nm": 55, "550 nm": 59, "633 nm": 63, "650 nm": 64}, "permittivity_at_633_nm": {"ε1": -6.2, "ε2": 28}, "interband_ε2": {"0.5 eV": 127, "0.75 eV": 78, "1 eV": 58, "1.25 eV": 49, "1.5 eV": 40, "2 eV": 27, "3 eV": 19, "5 eV": 11}, "plasmonic_quality_−ε1/ε2_at_633_nm": 0.22, "colour_CIELAB": {"L*": 82, "a*": 2, "b*": 4, "C*": 4}, "sunlight_absorbed_by_an_opaque_piece_percent": 35, "daylight_through_a_10_nm_film_percent": 18, "width_of_hyperbolic_range_eV": 0.0, "absorption_of_a_small_sphere_in_water_um2_per_um3": {"400 to 700 nm": 12, "700 to 1350 nm": 3.4}, "mean_interband_ε2_from_800_to_2500_nm": 65}, "structure": {"cell": {"a": 5.273, "b": 5.287, "c": 10.543}, "sites": [["Nb", "2i", 0.2588, 0, 0], ["Nb", "2j", 0.249, 0, 0.5], ["Nb", "2r", 0, 0.5, 0.1175], ["Nb", "2r", 0, 0.5, 0.3715], ["Nb", "4v", 0.5, 0.2575, 0.2434], ["Mo", "1f", 0.5, 0.5, 0], ["Sn", "1h", 0.5, 0.5, 0.5], ["Sn", "2q", 0, 0, 0.25]], "relaxed_in": "r²SCAN", "starting_structure": "a calculated one from the Alexandria database"}, "ground_state": {"method": "r²SCAN", "program": "dft", "energy_above_hull_meV_per_atom": 0, "magnetic_order": "none"}, "notes_on_the_results": {"notes": ["The free electrons' plasma energy is 2.69 eV (2.9 along a, 2.5 along b and 2.7 along c). The plasmon is given for light polarised along a, where the crystal conducts best. With the transitions between bands, the lowest plasmon lies at 19.84 eV, where that polarisation's ε₁ rises through zero and ε₂, with the free electrons' part, is 0.42.", "For light polarised along a, the ε₂ of the transitions between bands is already over 1 at 0.3 eV, the lowest energy that is looked at, so no onset is given. A clear window, in which it stays under 1 just above the plasmon, is looked for only where the plasmon lies under 5 eV.", "At 633 nm, depending on the polarisation, it reflects 65% along a, 62% along b and 62% along c, a contrast of 3 points.", "The absorption of a small sphere of it in water has no strong, clear peak between 0.5 and 5 eV, but rises to 49 μm² per μm³ by 5 eV. The sphere's plasmon needs ε₁ near −3.5 and a small ε₂.", "From 0.37 eV to 0.52 eV, ε₁ is negative for one polarisation and positive for another. But to count as hyperbolic it has to be larger in size than ε₂ in both, and no such range is 0.05 eV wide. Within that stretch it comes nearest at 0.44 eV, where ε is −16 + 136i along a, 10 + 146i along b and −20 + 160i along c."]}, "run_times": {"this_property": ["r²SCAN single point with independent-particle optics (16 atoms, 196 k-points, 98-point k-mesh for the optics, 259 bands, k·p interpolation between the k-points): 5.0 min on 4 vCPUs (AMD EPYC)."]}}